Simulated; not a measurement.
{"formula": "Sn2SeS3", "space_group": "P-1", "property": "infrared spectrum", "method": {"name": "r²SCAN+rVV10, from the harmonic vibrations at Γ and the Born charges, with the response to a field in r²SCAN", "program": "dft", "known_error": "In our tests of r²SCAN on 200 measured infrared and Raman lines of 41 crystals, half of the frequencies were within 1.6% and nine in ten within 7%, soft ones worst, but no intensity was compared with a measurement."}, "notes": ["By symmetry, the optical modes are 18Ag, seen in Raman spectra alone; and 15Au, seen in infrared spectra alone.", "Only a few kinds of bond are examined in naming a mode's motion, so it may also stretch others.", "The lines are at their harmonic, transverse frequencies. Stability away from Γ wasn't calculated. Intensities are areas, averaged over directions and for a mole of the formula as it's written. A relative one has the largest as 100, and is null where symmetry forbids the line. Only the main shares of the kinetic energy are given.", "The values leave out spin–orbit coupling."], "caution": "Some of these results are doubtful; see the notes after them.", "values": {"infrared_active_lines": 15, "strongest_line_cm-1": 199, "its_intensity_km_per_mol": 689, "total_intensity_km_per_mol": 2186, "highest_polar_longitudinal_frequency_cm-1": 343, "lines": [{"frequency_cm-1": 69, "symmetry": "Ag", "relative_intensity": null, "raman_active": true, "kinetic_energy": "Sn 75%, Se 16%"}, {"frequency_cm-1": 74, "symmetry": "Au", "relative_intensity": 0, "raman_active": false, "kinetic_energy": "Sn 80%"}, {"frequency_cm-1": 74, "symmetry": "Ag", "relative_intensity": null, "raman_active": true, "kinetic_energy": "Sn 79%"}, {"frequency_cm-1": 89, "symmetry": "Ag", "relative_intensity": null, "raman_active": true, "kinetic_energy": "Sn 70%, Se 21%"}, {"frequency_cm-1": 91, "symmetry": "Au", "relative_intensity": 0, "raman_active": false, "kinetic_energy": "Sn 77%"}, {"frequency_cm-1": 93, "symmetry": "Ag", "relative_intensity": null, "raman_active": true, "kinetic_energy": "Sn 81%"}, {"frequency_cm-1": 139, "symmetry": "Au", "relative_intensity": 11, "raman_active": false, "kinetic_energy": "Se 60%, S 24%, Sn 16%", "motion": "stretches Sn–Se"}, {"frequency_cm-1": 141, "symmetry": "Ag", "relative_intensity": null, "raman_active": true, "kinetic_energy": "Se 66%, Sn 18%, S 16%", "motion": "stretches Sn–Se"}, {"frequency_cm-1": 149, "symmetry": "Ag", "relative_intensity": null, "raman_active": true, "kinetic_energy": "Se 50%, Sn 42%"}, {"frequency_cm-1": 152, "symmetry": "Ag", "relative_intensity": null, "raman_active": true, "kinetic_energy": "Se 61%, Sn 23%, S 16%", "motion": "stretches Sn–Se"}, {"frequency_cm-1": 154, "symmetry": "Au", "relative_intensity": 23, "raman_active": false, "kinetic_energy": "Se 57%, Sn 27%, S 15%", "motion": "stretches Sn–Se"}, {"frequency_cm-1": 157, "symmetry": "Au", "relative_intensity": 0, "raman_active": false, "kinetic_energy": "Sn 58%, Se 28%"}, {"frequency_cm-1": 169, "symmetry": "Ag", "relative_intensity": null, "raman_active": true, "kinetic_energy": "Sn 74%, S 25%"}, {"frequency_cm-1": 191, "symmetry": "Ag", "relative_intensity": null, "raman_active": true, "kinetic_energy": "S 99%", "motion": "stretches Sn–S"}, {"frequency_cm-1": 195, "symmetry": "Au", "relative_intensity": 87, "raman_active": false, "kinetic_energy": "S 74%, Sn 23%", "motion": "stretches Sn–S"}, {"frequency_cm-1": 199, "symmetry": "Au", "relative_intensity": 100, "raman_active": false, "kinetic_energy": "S 72%, Sn 26%", "motion": "stretches Sn–S"}, {"frequency_cm-1": 201, "symmetry": "Au", "relative_intensity": 8, "raman_active": false, "kinetic_energy": "Se 44%, S 29%, Sn 27%", "motion": "stretches Sn–Se"}, {"frequency_cm-1": 213, "symmetry": "Ag", "relative_intensity": null, "raman_active": true, "kinetic_energy": "Se 41%, Sn 33%, S 27%", "motion": "stretches Sn–Se"}, {"frequency_cm-1": 220, "symmetry": "Ag", "relative_intensity": null, "raman_active": true, "kinetic_energy": "S 80%", "motion": "stretches Sn–S"}, {"frequency_cm-1": 224, "symmetry": "Au", "relative_intensity": 42, "raman_active": false, "kinetic_energy": "S 79%, Sn 15%", "motion": "stretches Sn–S"}, {"frequency_cm-1": 238, "symmetry": "Ag", "relative_intensity": null, "raman_active": true, "kinetic_energy": "S 85%", "motion": "stretches Sn–S"}, {"frequency_cm-1": 249, "symmetry": "Au", "relative_intensity": 4, "raman_active": false, "kinetic_energy": "S 96%", "motion": "stretches Sn–S"}, {"frequency_cm-1": 260, "symmetry": "Au", "relative_intensity": 18, "raman_active": false, "kinetic_energy": "S 82%", "motion": "stretches Sn–S"}, {"frequency_cm-1": 263, "symmetry": "Ag", "relative_intensity": null, "raman_active": true, "kinetic_energy": "S 90%", "motion": "stretches Sn–S"}, {"frequency_cm-1": 266, "symmetry": "Ag", "relative_intensity": null, "raman_active": true, "kinetic_energy": "S 77%, Sn 18%", "motion": "stretches Sn–S"}, {"frequency_cm-1": 274, "symmetry": "Ag", "relative_intensity": null, "raman_active": true, "kinetic_energy": "S 74%, Sn 24%", "motion": "stretches Sn–S"}, {"frequency_cm-1": 280, "symmetry": "Au", "relative_intensity": 0, "raman_active": false, "kinetic_energy": "S 77%, Sn 20%", "motion": "stretches Sn–S"}, {"frequency_cm-1": 289, "symmetry": "Au", "relative_intensity": 6, "raman_active": false, "kinetic_energy": "S 95%", "motion": "stretches Sn–S"}, {"frequency_cm-1": 298, "symmetry": "Ag", "relative_intensity": null, "raman_active": true, "kinetic_energy": "S 97%", "motion": "stretches Sn–S"}, {"frequency_cm-1": 305, "symmetry": "Ag", "relative_intensity": null, "raman_active": true, "kinetic_energy": "S 77%, Sn 23%", "motion": "stretches Sn–S"}, {"frequency_cm-1": 306, "symmetry": "Au", "relative_intensity": 0, "raman_active": false, "kinetic_energy": "S 88%", "motion": "stretches Sn–S"}, {"frequency_cm-1": 312, "symmetry": "Ag", "relative_intensity": null, "raman_active": true, "kinetic_energy": "S 91%", "motion": "stretches Sn–S"}, {"frequency_cm-1": 330, "symmetry": "Au", "relative_intensity": 17, "raman_active": false, "kinetic_energy": "S 64%, Sn 34%", "motion": "stretches Sn–S"}]}, "structure": {"cell": {"a": 6.5, "b": 7.401, "c": 7.402, "alpha": 60.02, "beta": 89.59, "gamma": 73.06}, "sites": [["Sn", "2i", 0.0007, 0.2488, 0.0018], ["Sn", "2i", -0.001, 0.2479, 0.5], ["Se", "2i", 0.2623, 0.4941, 0.3756], ["S", "2i", 0.2363, 0.0038, 0.8712], ["S", "2i", 0.2366, 0.5037, 0.872], ["S", "2i", 0.2374, 0.0038, 0.3722]], "relaxed_in": "r²SCAN+rVV10", "starting_structure": "a calculated one from the Open Quantum Materials Database"}, "ground_state": {"method": "r²SCAN+rVV10", "program": "dft", "energy_above_hull_meV_per_atom": 8, "magnetic_order": "none"}, "notes_on_the_results": {"notes": ["The second strongest line, at 195 cm⁻¹, is 87% as strong as the strongest, so a small error could make them change places.", "The Born charges, as means over directions and each element's atoms, are 3.81 for Sn, −1.71 for Se and −1.97 for S. A line's dipole needn't follow from the mean Born charges, since their principal values run from 1.60 to 4.96 for Sn, from −2.25 to −0.68 for Se and from −2.69 to −0.82 for S.", "The remaining notes are on the crystal's structure and ground state.", "At its size, the gap in r²SCAN+rVV10 is typically 20 to 40% too narrow, by our tests, and can be under half the real one."]}, "run_times": {"this_property": ["r²SCAN+rVV10 finite-difference Γ-point phonons with their ground state (12 atoms, 96 k-points): 7.0 min on 16 vCPUs (Intel Xeon).", "r²SCAN DFPT permittivity and Born charges with their ground state (12 atoms, 96 k-points, further k-points of its own for the field's response): 83 s on 16 vCPUs (Intel Xeon).", "Together these used 2.2 vCPU-hours."]}}